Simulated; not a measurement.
{"series": "N(CH3)2* → CH3NCH2* + H* on Al₃Ta(110)", "what_changes": "the layer that covers the face", "about": "These values are gathered from the members' own records, and the series may have further members that aren't given here. A pair of members is compared in the methods that have both. The methods disagree on it if two put it in opposite orders, each by more than any stated margin, and it's otherwise too close to tell if one is within that margin. Signs are counted likewise. A percentage is null where the mean size is within the margin. Agreement between methods doesn't show that they're right.", "quantities": [{"quantity": "the top above the reactants, in eV", "methods_and_checks": ["Plane-wave PAW DFT. rev-vdW-DF2 made the structures and vibrations, from starts that learned potentials proposed, and r²SCAN+rVV10, optB88-vdW and RPBE are single points on those structures. optB88-vdW is close kin to rev-vdW-DF2, so their agreement shows little. RPBE has no dispersion, so it binds large fragments too weakly, to the slab and to each other. A star marks what is adsorbed. Energies are electronic, with no zero-point energy unless they say so. PET-MAD ran with D3 dispersion. A covered cell keeps its whole layer, and no barrier to getting through that is counted. Against 15 barriers of small molecules on Ru, Rh, Ir and NiAl, derived from measurements (three are those of functionals that match molecular beams, one of them RPBE), the mean absolute error was 0.41 eV (46% of the mean size) in rev-vdW-DF2, 0.50 (55%) in r²SCAN+rVV10, 0.35 (39%) in optB88-vdW and 0.16 (18%) in RPBE. On average rev-vdW-DF2 put the 7 from the gas 0.56 eV (77%) too low, the 5 splittings on the surface 0.29 eV (31%) too low and the 3 recombinations 0.28 eV (22%) too high. In rev-vdW-DF2, 29 differences between them of over 0.2 eV (0.87 on average) were 58% off, and 86% had the right sign. So rev-vdW-DF2 missed our pass mark (0.2 eV and 25%, with differences under 50% off and 85% right in sign). RPBE met it. Trends between faces are barely tested. No measured case had a halogen, a precursor or a large ligand, or was on Mo or a silicide. That check is of clean faces. Among spectators only two values were checked, water's binding among O on Ru and CO's barrier to burning among O on Rh (with 0.44 of a layer, against the measured 0.5), and the mean absolute error was 0.18 eV (20% of the mean size) in rev-vdW-DF2, 0.33 (37%) in r²SCAN+rVV10, 0.18 (21%) in optB88-vdW and 0.27 (30%) in RPBE. These are too few for a pass."], "members": [{"member": "none", "rev-vdW-DF2": 1.4, "r²SCAN+rVV10": 1.51, "optB88-vdW": 1.36, "RPBE": 1.33}, {"member": "O*, 12 in the cell, or 8.6 a nm²", "note": "Its own record lists doubts.", "rev-vdW-DF2": 1.64, "r²SCAN+rVV10": 1.75, "optB88-vdW": 1.64, "RPBE": 1.66}, {"member": "Al*, 24 in the cell, or 17.2 a nm²", "note": "Its own record lists doubts.", "rev-vdW-DF2": 1.78, "r²SCAN+rVV10": 2.01, "optB88-vdW": 1.72, "RPBE": 1.62}], "agreement": {"margin": 0.05, "all methods but RPBE": {"on_each_member's_sign": {"agree": 3, "disagree": 0}, "on_each_pair's_order": {"agree": 3, "disagree": 0}}, "all methods": {"on_each_member's_sign": {"agree": 3, "disagree": 0}, "on_each_pair's_order": {"agree": 2, "disagree": 0, "too_close_to_tell": 1}}, "r²SCAN+rVV10 against rev-vdW-DF2": {"on_each_member's_sign": {"agree": 3, "disagree": 0}, "on_each_pair's_order": {"agree": 3, "disagree": 0}, "mean_difference": 0.15, "mean_absolute_difference_as_percent_of_the_mean_size": 9.3, "mean_absolute_difference_in_changes_between_members_as_percent_of_their_mean_size": 31.6}, "optB88-vdW against rev-vdW-DF2": {"on_each_member's_sign": {"agree": 3, "disagree": 0}, "on_each_pair's_order": {"agree": 3, "disagree": 0}, "mean_difference": -0.0333, "mean_absolute_difference_as_percent_of_the_mean_size": 2.1, "mean_absolute_difference_in_changes_between_members_as_percent_of_their_mean_size": 15.8}, "RPBE against rev-vdW-DF2": {"on_each_member's_sign": {"agree": 3, "disagree": 0}, "on_each_pair's_order": {"agree": 2, "disagree": 0, "too_close_to_tell": 1}, "mean_difference": -0.07, "mean_absolute_difference_as_percent_of_the_mean_size": 5.2, "mean_absolute_difference_in_changes_between_members_as_percent_of_their_mean_size": 47.4}}}]}